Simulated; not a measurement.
{"formula": "WNi2", "space_group": "Immm", "property": "optical response and colour of a metal", "method": {"name": "r²SCAN", "program": "dft", "known_error": "In our tests on 21 metals, its reflectance near 633 nm missed the measured one by 4 percentage points in the median, but by 19 to 28 in copper, TiN and AuAl₂, and in an earlier test by 38 in VN."}, "notes": ["The spectrum is that of independent particles, without local fields or spin–orbit coupling. The free electrons' damping isn't calculated, but taken as 0.1 eV. The transitions between bands are smeared by 0.1 eV, and their lifetimes, which would smooth peaks and dips, are left out.", "A reflectance is a flat surface's at normal incidence, and the colour is that of its mirror reflection in daylight. They and ε are means over polarisations. The film is free-standing and has that mean ε, and the sunlight is AM1.5G. The sphere is far smaller than the wavelength, and a value for a range is a mean over photon energy. The dip is the lowest clear local minimum from 390 to 750 nm, and its place is only rough.", "The lowest plasmon is taken as the first energy at which ε₁ rises through zero with an ε₂ under 2, or under 5 if that zero is sharp. The strongest peak of energy loss can lie far higher. Over 8 eV ε₁ often grazes zero, so the plasmon can be many eV wide, and another zero could have counted. Its energy hasn't been tested against measurement."], "values": {"unscreened_plasma_energy_of_free_electrons_eV": 5.32, "least_unscreened_plasma_energy_over_polarisations_eV": 3.68, "polarisation_of_plasmon_and_onset": "along a", "lowest_plasmon_eV": 17.18, "interband_onset_eV": null, "reflectance_percent": {"450 nm": 61, "550 nm": 57, "633 nm": 58, "650 nm": 58}, "permittivity_at_633_nm": {"ε1": 6.0, "ε2": 31}, "dip_in_reflectance": {"wavelength_nm": 560, "reflectance_percent": 57}, "interband_ε2": {"0.5 eV": 31, "0.75 eV": 26, "1 eV": 30, "1.25 eV": 38, "1.5 eV": 36, "2 eV": 30, "3 eV": 27, "5 eV": 13}, "colour_CIELAB": {"L*": 81, "a*": 1, "b*": -3, "C*": 3}, "sunlight_absorbed_by_an_opaque_piece_percent": 39, "daylight_through_a_10_nm_film_percent": 14, "width_of_hyperbolic_range_eV": 0.05, "absorption_of_a_small_sphere_in_water_um2_per_um3": {"400 to 700 nm": 8.6, "700 to 1350 nm": 3.4}, "mean_interband_ε2_from_800_to_2500_nm": 32}, "structure": {"cell": {"a": 2.634, "b": 3.605, "c": 7.652}, "sites": [["W", "2a", 0, 0, 0], ["Ni", "4i", 0, 0, 0.3308]], "relaxed_in": "r²SCAN", "starting_structure": "a calculated one, made by putting other elements into a structure from the Materials Project or the Crystallography Open Database and relaxing it with the learned potential PET-OMat"}, "ground_state": {"method": "r²SCAN", "program": "dft", "energy_above_hull_meV_per_atom": 24, "magnetic_order": "none"}, "notes_on_the_results": {"notes": ["The free electrons' plasma energy is 5.32 eV (7.0 along a, 4.8 along b and 3.7 along c). The plasmon is given for light polarised along a, where the crystal conducts best. With the transitions between bands, the lowest plasmon lies at 17.18 eV, where that polarisation's ε₁ rises through zero and ε₂, with the free electrons' part, is 1.4.", "Up to 8 eV, the mean ε₂ of the transitions between bands has a local peak of 38 at 1.3 eV. For light polarised along a, the ε₂ of the transitions between bands is already over 1 at 0.3 eV, the lowest energy that is looked at, so no onset is given. A clear window, in which it stays under 1 just above the plasmon, is looked for only where the plasmon lies under 5 eV.", "At 633 nm, by axis, ε is −3.6 + 29i along a, 11 + 23i along b and 11 + 41i along c. Depending on the polarisation, it reflects 62% along a, 51% along b and 62% along c, a contrast of 11 points.", "The absorption of a small sphere of it in water has no strong, clear peak between 0.5 and 5 eV, but rises to 39 μm² per μm³ by 5 eV. The sphere's plasmon needs ε₁ near −3.5 and a small ε₂.", "From 0.68 eV to 0.73 eV the crystal is hyperbolic: ε₁ is negative for one polarisation and positive for another, and in both larger in size than ε₂. The loss matters least at 0.69 eV, where ε is −57 + 49i along a, −12 + 38i along b and 15 + 14i along c. Its lower end is set by the positive ε₁, and just beyond it ε is 13 + 14i along c. Its upper end is set by the negative ε₁, and just beyond it ε is −47 + 47i along a."]}, "run_times": {"this_property": ["r²SCAN single point with independent-particle optics (3 atoms, 1,536 k-points, 768-point k-mesh for the optics, 54 bands, k·p interpolation between the k-points): 36 s on 4 vCPUs (AMD EPYC)."]}}